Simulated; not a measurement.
{"formula": "YAgTe2", "space_group": "R-3m", "property": "relaxed structure and formation energy", "method": {"name": "r²SCAN+rVV10", "program": "dft"}, "notes": ["A learned potential took the relaxation's first steps, and DFT finished it. No distortion of lower symmetry was looked for, except any that an order of spins or orbitals brings, so the crystal may be unstable against one.", "The values with spin–orbit coupling rest on a further run, with no atom moved. All the others leave it out.", "The hull is built from a list of measured and predicted phases of these elements, in the same method. Most of those were relaxed by a learned potential and then loosely by DFT, which in a few left the potential's cell as it was.", "In our tests the cohesive energies of 22 transition metals missed by 0.4 eV per atom on average, and a compound carries its elements' errors in proportion.", "The formation energy is relative to fcc Ag, hcp Y (ferromagnetic in r²SCAN+rVV10, unlike the real metal; the moments lower that metal by about 40 meV per Y atom) and trigonal Te.", "r²SCAN+rVV10 puts Cu's and Ag's filled d levels too high, so such a compound's gap is typically 0.6 to 1.1 eV too narrow, and can close.", "With spin–orbit coupling a gap in r²SCAN+rVV10 is usually too narrow, so it needn't be nearer the real one than the gap without."], "values": {"formation_energy_eV_per_atom": -0.929, "energy_above_hull_meV_per_atom": 155, "cohesive_energy_eV_per_atom": 4.06, "band_gap_eV": 1.24, "gap_is_direct": false, "least_direct_gap_eV": 1.57, "density_g_per_cm3": 5.11, "volume_Å3_per_atom": 36.72, "magnetic_order": "none", "formation_energy_with_spin_orbit_eV_per_atom": -0.919, "band_gap_with_spin_orbit_eV": 0.94, "least_direct_gap_with_spin_orbit_eV": 1.29, "dimensions_of_bonding": 3, "is_polar": false, "nearest_neighbours_Å": {"Ag–Te": 2.61, "Y–Te": 3.07}, "neighbours": {"Ag": "2 Te at 2.61 Å (180° apart)", "Y": "6 Te at 3.07 Å [YTe₆ octahedron]", "Te": "1 Ag at 2.61 Å and 3 Y at 3.07 Å"}, "lowest_mixture_of_other_formulas": [{"formula": "Y2Te3", "space_group": "Fddd", "share_of_atoms": 0.625, "formation_energy_eV_per_atom": -1.685, "structure_is_from": "the Materials Project"}, {"formula": "Ag2Te", "space_group": "P2_1/c", "share_of_atoms": 0.375, "formation_energy_eV_per_atom": -0.081, "structure_is_from": "the Materials Project"}], "energy_above_that_mixture_meV_per_atom": 155}, "measured": ["Measured on AgYTe2 (trigonal, CuScS2 type, P3m1): density 6.6 g/cm³ (X-ray)."], "structure": {"cell": {"a": 4.444, "c": 25.756}, "sites": [["Ag", "3a", 0, 0, 0], ["Y", "3b", 0, 0, 0.5], ["Te", "6c", 0, 0, 0.1015]], "relaxed_in": "r²SCAN+rVV10", "before_relaxation": {"source": "a calculated one from the Alexandria database", "space_group": "R-3m", "cell": {"a": 4.524, "c": 25.833}, "sites": [["Ag", "3a", 0, 0, 0], ["Y", "3b", 0, 0, 0.5], ["Te", "6c", 0, 0, 0.1024]]}}, "notes_on_the_results": {"notes": ["Through its 6 Te, Y shares edges with 6 Y. That count leaves out Ag.", "Another structure of this formula, one from the Materials Project in space group P-42_1m, lies 153 meV per atom below the crystal. That structure has a formation energy of −1.082 eV per atom and 29.3 Å³ per atom, and is listed with 8 atoms in its primitive cell. On its own mesh of k-points, that structure's gap is 1.1 eV in r²SCAN+rVV10. The Materials Project or the COD lists a sample in that space group.", "No moments survive from a start with parallel spins.", "The band gap is indirect, from the zone-boundary point k = (0, 0, 1.5) to Γ. The least direct gap lies at Γ. Here k is in the reciprocal axes of the conventional cell."], "on_the_method": {"known_error": "On compounds with a large volume per atom in our tests, it missed measured formation enthalpies by 0.06 eV per atom and volumes by 1.7% on average. Its competing phases and elements may have used any of our builds. Put on one zero, their energies agreed within 0.13 meV per atom in nine of ten, but about one magnetic run in fifty ended in another state."}}, "run_times": {"relaxation_and_ground_state": ["The learned potential PET-MAD, first guess at the structure, which DFT may not use (4 atoms): 11 s on 4 vCPUs (Intel Xeon).", "r²SCAN+rVV10 single point, 2 runs (4 atoms): 5 s (49 k-points) and 6 s (64 k-points, spin-polarised) on 4 vCPUs (Intel Xeon).", "r²SCAN+rVV10 relaxation, 2 runs (4 atoms): 13 s (64 k-points, 6 steps) and 13 s (338 k-points, 3 steps) on 4 vCPUs (Intel Xeon).", "r²SCAN+rVV10 single point with band energies, 2 runs (4 atoms, 64 k-points): 8 s (bands at 13 k-points) and 10 s (bands at 59 k-points) on 4 vCPUs (Intel Xeon).", "r²SCAN+rVV10+SOC single point with band energies (4 atoms, 49 k-points, bands at 10 k-points): 12 s on 4 vCPUs (Intel Xeon).", "r²SCAN+rVV10+SOC single point with band energies (4 atoms, 49 k-points, with a search for the band edges over many further k-points): 7 s on 16 vCPUs (Intel Xeon).", "Together these used 7.1 vCPU-minutes."]}}